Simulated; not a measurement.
{"formula": "GaTi4Se8", "space_group": "R-3m", "property": "relaxed structure and formation energy", "method": {"name": "r²SCAN", "program": "dft", "known_error": "On compounds other than oxides and halides in our tests, it missed measured formation enthalpies by 0.06 eV per atom and volumes by 1.6% on average. Its competing phases and elements may have used any of our builds. Put on one zero, their energies agreed within 0.13 meV per atom in nine of ten, but about one magnetic run in fifty ended in another state."}, "notes": ["A learned potential took the relaxation's first steps, and DFT finished it. No distortion of lower symmetry was looked for, except any that an order of spins or orbitals brings, so the crystal may be unstable against one.", "The hull is built from a list of measured and predicted phases of these elements, in the same method. Most of those were relaxed by a learned potential and then loosely by DFT, which in a few left the potential's cell as it was.", "In our tests the cohesive energies of 22 transition metals missed by 0.4 eV per atom on average, and a compound carries its elements' errors in proportion.", "The states at the Fermi level are averaged over about 0.1 eV.", "A label such as Ti1 counts that element's sites, in the structure's order."], "caution": "Some of these results are doubtful; see the notes after them.", "values": {"formation_energy_eV_per_atom": -1.192, "energy_above_hull_meV_per_atom": 41, "cohesive_energy_eV_per_atom": 4.41, "band_gap_eV": 0.0, "states_at_fermi_level_per_eV_per_atom": 0.38, "unenhanced_sommerfeld_coefficient_mJ_per_K2_per_mol_of_atoms": 0.89, "density_g_per_cm3": 4.94, "volume_Å3_per_atom": 23.09, "magnetic_order": "ferromagnetic", "kind_of_order_is_decided_in_this_method": false, "net_moment_μB_per_formula_unit": 0.41, "dimensions_of_bonding": 3, "is_polar": false, "nearest_neighbours_Å": {"Ti–Se": 2.56, "Ga–Se": 2.77}, "neighbours": {"Ga": "6 Se at 2.77 Å [GaSe₆ octahedron, angles 80 to 100°]", "Ti1": "6 Se at 2.57 Å [TiSe₆ octahedron]", "Ti2": "6 Se (2 at 2.56 and 4 at 2.57 Å) [TiSe₆ octahedron]", "Se1": "3 Ti at 2.56 Å", "Se2": "3 Ti at 2.57 Å and 1 Ga at 2.77 Å"}, "shortest_distances_of_other_pairs_Å": {"Ti–Ti": 3.58, "Ga–Ti": 3.97}, "lowest_mixture_of_other_formulas": [{"formula": "Ti13Se24", "space_group": "P-1", "share_of_atoms": 0.534, "formation_energy_eV_per_atom": -1.317, "structure_is_by_analogy": true}, {"formula": "Ti5Se8", "space_group": "C2/m", "share_of_atoms": 0.312, "formation_energy_eV_per_atom": -1.353, "structure_is_by_analogy": true}, {"formula": "GaSe", "space_group": "P6_3/mmc", "share_of_atoms": 0.154, "formation_energy_eV_per_atom": -0.693, "structure_is_from": "the Materials Project"}], "energy_above_that_mixture_meV_per_atom": 41}, "structure": {"cell": {"a": 7.15, "c": 20.343}, "sites": [["Ga", "3a", 0, 0, 0], ["Ti", "3b", 0, 0, 0.5], ["Ti", "9d", 0.5, 0, 0.5], ["Se", "6c", 0, 0, 0.2409], ["Se", "18h", 0.1668, 0.8332, 0.5756]], "relaxed_in": "r²SCAN", "before_relaxation": {"source": "a calculated one from the Alexandria database", "space_group": "R-3m", "cell": {"a": 7.114, "c": 21.312}, "sites": [["Ga", "3a", 0, 0, 0], ["Ti", "3b", 0, 0, 0.5], ["Ti", "9d", 0.5, 0, 0.5], ["Se", "6c", 0, 0, 0.2389], ["Se", "18h", 0.1663, 0.8337, 0.5733]]}}, "notes_on_the_results": {"notes": ["Through its 6 Se, Ga shares edges with 6 Ti, and corners with 6 Ti. Through its 6 Se, Ti1 shares edges with 6 Ti, and corners with 6 Ga. Through its 6 Se, Ti2 shares edges with 2 Ga and 6 Ti.", "The formation energy is relative to α-Ga, ω-Ti (lower in r²SCAN than its usual form) and trigonal Se.", "Another structure of this formula, one built by analogy with a form of GaTi₄S₈, in space group F-43m, lies 41 meV per atom below the crystal. That structure has a formation energy of −1.233 eV per atom and 22.2 Å³ per atom, and is listed with 13 atoms in its primitive cell. On its own mesh of k-points, that structure's gap is zero in r²SCAN (a full calculation may find another magnetic order, and a gap that differs by about 1 eV).", "The magnetic order is undecided, since the lowest states are too close to rank with confidence. DFT often gives a metal weak moments that the real one lacks, so this one's may not be real."]}, "run_times": {"relaxation_and_ground_state": ["The learned potential PET-MAD, first guess at the structure, which DFT may not use (13 atoms): 14 s on 4 vCPUs (AMD EPYC).", "r²SCAN single point, 8 runs (13 atoms): from 9 s (100 k-points, light settings) to 47 s (128 k-points, spin-polarised, light settings) on 4 vCPUs (Intel Xeon), summing to 2.8 min.", "r²SCAN single point, 6 runs (spin-polarised): from 11 s (13 atoms, 7×7×7 k-mesh) to 55 s (26 atoms, 64 k-points, light settings) on 16 vCPUs, summing to 3.4 min.", "r²SCAN relaxation (13 atoms, 162 k-points, spin-polarised, 7 steps): 24 s on 16 vCPUs (AMD EPYC).", "r²SCAN single point with band energies (13 atoms, 400 k-points, bands at 101 k-points, spin-polarised): 34 s on 16 vCPUs (Intel Xeon).", "Together these used 82 vCPU-minutes."]}}